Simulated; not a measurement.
{"formula": "FeSc2S4", "space_group": "Fd-3m", "property": "magnetic ground state among collinear orders", "method": {"name": "r²SCAN", "program": "dft", "known_error": "On insulators without a U in our tests, it told rightly whether a magnet has a net moment or is an antiferromagnet in 124 of 135, missed measured ordered moments by 0.4 μB on average, and gave an order to 9 of 22 that really have none. Its competing phases and elements may have used one too. Put on one zero, their energies agreed within 0.13 meV per atom in nine of ten, but about one magnetic run in fifty ended in another state."}, "notes": ["The moments are spins alone, and a site's is that within a sphere whose radius is about 0.4 of its atom's shortest bond."], "caution": "Some of these results are doubtful; see the notes after them.", "structure": {"origin_choice": 2, "cell": {"a": 10.501}, "sites": [["Fe", "8a", 0.125, 0.125, 0.125], ["Sc", "16d", 0.5, 0.5, 0.5], ["S", "32e", 0.2544, 0.2544, 0.2544]], "relaxed_in": "r²SCAN", "starting_structure": "a measured one from the Crystallography Open Database"}, "values": {"magnetic_order": "antiferromagnetic", "kind_of_order_is_decided_in_this_method": true, "net_moment_μB_per_formula_unit": 0.0, "site_moments_μB": {"Fe": [3.34, -3.34], "S": [0.03, -0.03]}, "list_of_orders_from_another_structure_or_filling": [{"order": "the ground state's order (spins opposed in half of the Fe–Fe pairs at 4.54 Å)", "energy_meV_per_magnetic_atom": -147}, {"order": "spins opposed in 3/4 of the Fe–Fe pairs at 4.54 Å", "energy_meV_per_magnetic_atom": -0.3}, {"order": "parallel spins", "energy_meV_per_magnetic_atom": 0}, {"order": "spins opposed in all of the Fe–Fe pairs at 4.54 Å", "energy_meV_per_magnetic_atom": 8.3}]}, "ground_state": {"method": "r²SCAN", "program": "dft", "energy_above_hull_meV_per_atom": 29}, "notes_on_the_results": {"notes": ["By their coarse meshes of k-points, the list's energies can be several meV off.", "Spins are opposed in half of the Fe–Fe pairs at 4.55 Å. The spins form alternating (110) layers, 3.7 Å apart.", "This is the lowest state found from 14 collinear starts. The list's distances and energies, per Fe, are from rougher runs with fewer k-points, on the structure to which parallel spins first relaxed. With the two compared states relaxed and with the full k-points, this state lies 11.1 meV per Fe below parallel spins. The list leaves out further states, from +9.2 up.", "The starting structure's symmetry leaves electrons in a partly filled degenerate level, which this order's lower symmetry splits. Parallel spins weren't found with the same distortion, so the small difference between the two may hold more than a coupling of the spins.", "In its magnetic order, a distortion strains the crystal by up to 0.5% and shifts atoms by up to 0.02 Å, which is averaged out in the structure that is given.", "The list is from before parallel spins gained 139 meV per Fe, so its differences hold much of that gain, and aren't couplings of the spins.", "Calculated moments can open a gap as narrow as this crystal's in one that is really a metal, as r²SCAN's do in TaSe₂, though a real gap may also be wider."]}}